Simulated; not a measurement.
{"formula": "Na3Cr3USe8", "space_group": "R-3m", "property": "relaxed structure and formation energy", "method": {"name": "r²SCAN", "program": "dft", "known_error": "On compounds of Pa to Cm in our tests, with or without rVV10, it missed over 50 measured formation enthalpies by 0.07 to 0.08 eV per atom and 147 volumes by 2.2% on average. Its competing phases and elements may have used any of our builds. Put on one zero, their energies agreed within 0.13 meV per atom in nine of ten, but about one magnetic run in fifty ended in another state."}, "notes": ["A learned potential took the relaxation's first steps, and DFT finished it. No distortion of lower symmetry was looked for, except any that an order of spins or orbitals brings, so the crystal may be unstable against one.", "The values with spin–orbit coupling rest on a further run, with no atom moved and the spins started along c. All the others leave it out. With Pa to Cm we haven't tested the coupling's effect on the formation energy against measurement, and it can differ much between functionals and between programs.", "The hull is built from a list of measured and predicted phases of these elements, in the same method. Most of those were relaxed by a learned potential and then loosely by DFT, which in a few left the potential's cell as it was.", "In our tests the cohesive energies of 22 transition metals missed by 0.4 eV per atom on average, and a compound carries its elements' errors in proportion.", "In our tests the cohesive energies of Th to Cm missed by up to 1 eV per atom.", "A label such as Se1 counts that element's sites, in the structure's order.", "The formation energy is relative to bcc Na, antiferromagnetic bcc Cr, α-U and trigonal Se.", "Our list of phases has no other structure of this formula, so none was compared.", "A partly filled 5f shell has several states in r²SCAN, and a calculation can end in one that is up to 0.1 eV per atom above the lowest, with another gap and another ranking of the magnetic orders.", "The moments on uranium are the spins alone, without the orbital moment, which opposes the spin and is usually as large or larger. The real moments on uranium, and their order, may be quite different, or they may vanish.", "Uranium has no stable isotope, so this crystal is radioactive.", "With spin–orbit coupling a gap in r²SCAN is usually too narrow, so it needn't be nearer the real one than the gap without.", "r²SCAN can choose the wrong magnetic order, or give one to a crystal that really has none."], "caution": "Some of these results are doubtful; see the notes after them.", "structure": {"cell": {"a": 7.607, "c": 20.602}, "sites": [["Na", "9d", 0.5, 0, 0.5], ["Cr", "9e", 0.5, 0, 0], ["U", "3a", 0, 0, 0], ["Se", "6c", 0, 0, 0.267], ["Se", "18h", 0.1539, 0.8461, 0.5941]], "relaxed_in": "r²SCAN", "before_relaxation": {"source": "a calculated one from the Alexandria database", "space_group": "R-3m", "cell": {"a": 7.587, "c": 20.976}, "sites": [["Na", "9d", 0.5, 0, 0.5], ["Cr", "9e", 0.5, 0, 0], ["U", "3a", 0, 0, 0], ["Se", "6c", 0, 0, 0.2681], ["Se", "18h", 0.1551, 0.8449, 0.595]]}}, "values": {"formation_energy_eV_per_atom": -1.17, "energy_above_hull_meV_per_atom": 31, "cohesive_energy_eV_per_atom": 3.79, "band_gap_eV": 0.34, "gap_is_direct": false, "least_direct_gap_eV": 0.51, "density_g_per_cm3": 5.28, "volume_Å3_per_atom": 22.94, "magnetic_order": "ferromagnetic", "kind_of_order_is_decided_in_this_method": false, "net_moment_μB_per_formula_unit": 11.0, "formation_energy_with_spin_orbit_eV_per_atom": -1.169, "band_gap_with_spin_orbit_eV": 0.0, "dimensions_of_bonding": 3, "is_polar": false, "nearest_neighbours_Å": {"Cr–Se": 2.59, "U–Se": 2.8, "Na–Se": 3.0}, "neighbours": {"Na": "6 Se (4 at 3.00 and 2 at 3.02 Å) [NaSe₆ octahedron, angles 79 to 101°]", "Cr": "6 Se at 2.59 Å [CrSe₆ octahedron, angles 85 to 95°]", "U": "6 Se at 2.80 Å [USe₆ octahedron, angles 86 to 94°]", "Se1": "3 Cr at 2.59 Å and 3 Na at 3.02 Å", "Se2": "2 Cr at 2.59 Å, 1 U at 2.80 Å and 2 Na at 3.00 Å"}, "shortest_distances_of_other_pairs_Å": {"Na–Na": 3.8, "Cr–Cr": 3.8, "Cr–U": 3.8}, "lowest_mixture_of_other_formulas": [{"formula": "Na2USe3", "space_group": "C2/m", "share_of_atoms": 0.4, "formation_energy_eV_per_atom": -1.569, "structure_is_by_analogy": true}, {"formula": "Cr2Se3", "space_group": "R-3", "share_of_atoms": 0.333, "formation_energy_eV_per_atom": -0.834, "structure_is_from": "the Materials Project"}, {"formula": "NaCrSe2", "space_group": "R-3m", "share_of_atoms": 0.267, "formation_energy_eV_per_atom": -1.105, "structure_is_from": "the Materials Project"}], "energy_above_that_mixture_meV_per_atom": 31}, "notes_on_the_results": {"notes": ["Through its 6 Se, Na shares edges with 4 Na, 4 Cr and 2 U, and corners with 6 Cr. Through its 6 Se, Cr shares edges with 4 Na, 4 Cr and 2 U, and corners with 6 Na. Through its 6 Se, U shares edges with 6 Na and 6 Cr.", "The magnetic order is undecided, since the lowest states are too close to rank with confidence.", "The band gap is indirect, from Γ to the zone-boundary point k = (0, 0.5, 1). Both edges of the gap belong to the majority spin. The least direct gap within one spin lies at a point near k = (0, 0.46, 1.12). r²SCAN puts the filled 5f levels of uranium too high and the empty ones too low, so the real gap may be much wider than r²SCAN's. Here k is in the reciprocal axes of the conventional cell.", "With spin–orbit coupling it has no gap, as the valence and conduction bands, of both spins together, overlap by at least 0.60 eV."]}, "run_times": {"relaxation_and_ground_state": ["The learned potential PET-OMat, first guess at the structure, which DFT may not use (15 atoms): 9 s on 4 vCPUs (AMD EPYC).", "r²SCAN single point, 5 runs (15 atoms, spin-polarised): from 20 s (3×3×3 k-mesh) to 71 s (50 k-points, light settings) on 4 vCPUs (Intel Xeon), summing to 3.5 min.", "r²SCAN single point, 13 runs (spin-polarised): from 9 s (30 atoms, 25 k-points, light settings) to 78 s (60 atoms, 100 k-points) on 16 vCPUs (Intel Xeon), summing to 8.6 min.", "r²SCAN relaxation, 3 runs (15 atoms, spin-polarised, 6 steps): from 70 s (5×5×5 k-mesh) to 6.5 min (400 k-points) on 16 vCPUs, summing to 11 min.", "r²SCAN single point (15 atoms, 50 k-points, spin-polarised, light settings): 80 s on 4 vCPUs (Intel Xeon).", "r²SCAN single point with band energies, 4 runs (15 atoms, spin-polarised): from 14 s (50 k-points, bands at 15 k-points) to 47 s (400 k-points, bands at 30 k-points) on 16 vCPUs (Intel Xeon), summing to 2.2 min.", "r²SCAN+SOC single point with band energies (15 atoms, 50 k-points, bands at 15 k-points): 65 s on 16 vCPUs (Intel Xeon).", "Together these used 6.3 vCPU-hours."]}}